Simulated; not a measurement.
{"fragment": "HCO", "formula": "CHO", "covered_by": "chd*, 2 in the cell, or 1.2 a nm²", "abbreviations": {"chd": "1,3-cyclohexadiene, C6H8"}, "face": "Ru(10-15)", "about": "Part of a network of reactions for the thermal atomic layer deposition of Ru on itself. The slab was cut from the crystal at rev-vdW-DF2's lattice (a = 2.711, c = 4.276 Å), and is 7.2 Å thick, with its lowest 50% of atoms held. It has narrow (0001) terraces, between steps of both close-packed sorts. In rev-vdW-DF2's tests of this slab with Cl, CO and an adatom, a finer k-mesh than the energies' moved an energy of adsorption by up to 0.01 eV (0.6%), a wider cell (where the site was the same) by 0.01 eV (0.6%), and more held layers by 0.13 eV (7.0%), where the percentages are of those energies' mean size.", "method": "Plane-wave PAW DFT in our DFT code. rev-vdW-DF2 made the structures and vibrations, from starts that learned potentials proposed, and r²SCAN+rVV10, optB88-vdW and RPBE are single points on those structures. optB88-vdW is close kin to rev-vdW-DF2, so their agreement shows little. RPBE has no dispersion, so it binds large fragments too weakly, to the slab and to each other. A star marks what is adsorbed. Energies are electronic, with no zero-point energy unless they say so. PET-MAD ran with D3 dispersion. The slab is Ru100, with its lowest 50 atoms held, in a cell of 1.69 nm² by 25 Å, with a dipole correction. Its k-mesh is 2×2 shifted for structures and 2×2 shifted for energies, which are extrapolated from a Gaussian smearing of 0.2 eV. Each energy had a search for lower electronic states. rev-vdW-DF2's also tested for a magnet, and the other methods have spin only where it found one. In a bond or a structure the slab's atoms are marked (s) and the layer's (l), and z is from the slab's highest atom under the layer alone. Atoms count as bonded within 1.22 times the sum of their covalent radii plus 0.1 Å, and hollows of different stacking aren't told apart. Wavenumbers are with the slab held still, so by the reduced mass the stretch of a bond to one of its atoms is too low, by up to about half where that atom is much the lighter. The layer is held still too, so the stretch of a heavy atom's bond to one of its light atoms can be several times too low. The layer's copies are spectators, and whatever the equation names is added to them. Every structure has that same count, which stay whole on the slab but are arranged anew, and its energy is taken against the layer alone, as its own search arranged it, which needn't be the lowest way. What is added can squeeze the spectators into the rest of a small cell, which can cost more than on a wide face at this coverage. Only a metal atom that is added, bare or in a complex, may bond to spectators, and not if one of its ligands is their like. Any other bond to one counts as another species, and so as another step. Whether such a layer would form, or last at a process's temperature, isn't tested here.", "the_layer_alone_in_rev-vdW-DF2": {"copies_by_their_bonds": {"C to 1 Ru (×4)": 2}}, "known_errors": ["Against 9 binding energies of H, O and small molecules on Ru, Rh and Ir, derived from measurements, the mean absolute error was 0.33 eV (29% of the mean size) in rev-vdW-DF2, 0.49 (43%) in r²SCAN+rVV10, 0.33 (29%) in optB88-vdW and 0.29 (25%) in RPBE. In rev-vdW-DF2, all of them were too strong. RPBE's error is mostly that of NH₃ and two alkanes, which it binds too weakly or not at all. In rev-vdW-DF2, 7 differences between them of over 0.2 eV (0.61 on average) were 25% off, and 100% had the right sign. So rev-vdW-DF2 missed our pass mark (0.2 eV and 25%, with differences under 50% off and 85% right in sign). Trends between faces are barely tested. No measured case had a halogen, a precursor or a large ligand, or was on Mo or a compound.", "That check is of clean faces. Among spectators only two values were checked, water's binding among O on Ru and CO's barrier to burning among O on Rh (with 0.44 of a layer, against the measured 0.5), and the mean absolute error was 0.18 eV (20% of the mean size) in rev-vdW-DF2, 0.33 (37%) in r²SCAN+rVV10, 0.18 (21%) in optB88-vdW and 0.27 (30%) in RPBE. These are too few for a pass.", "A lower arrangement may exist. A fragment that is no step's reactant has seldom had such a start.", "Of 161 random states and tops on covered faces, a search twice as long from another seed found one lower by over 0.1 eV for 29 (18%), by 1.12 eV at most, and only a higher one for 25. It found one for 1 of the 2 that had none.", "In 14 random cases with no spin in the narrower cells, VASP's r²SCAN+rVV10 gave the saddles' heights over their two ends within 0.008 eV of this program's on average (1.0% of their mean size), and 0.04 eV at worst."], "search": "The learned potential PET-MAD relaxed 66 starts, and then 32 changes to the lowest. Some were set aside, as it bonded to a spectator (5 starts); it broke up (4 starts); a spectator broke up (3 starts). Another learned potential relaxed the lowest again. DFT relaxed 4 of the proposed structures.", "reaction": "CH4(g) + H2O(g) → HCO* + 2.5 H2(g)", "its_energy_eV": {"covered": {"rev-vdW-DF2": 0.88, "r²SCAN+rVV10": 0.9, "optB88-vdW": 1.01, "RPBE": 1.97, "range": "1.09 eV, 92% of their mean size (0.13 eV without RPBE)", "signs": "agree"}, "clean": {"rev-vdW-DF2": 0.64, "r²SCAN+rVV10": 0.65, "optB88-vdW": 0.71, "RPBE": 1.53}}, "rise_from_the_clean_face_eV": {"rev-vdW-DF2": 0.24, "r²SCAN+rVV10": 0.25, "optB88-vdW": 0.3, "RPBE": 0.45, "range": "0.21 eV, 68% of their mean size (0.06 eV without RPBE)", "signs": "agree"}, "in_rev-vdW-DF2": {"bonded": "C to 3 Ru; H to 1 Ru; O to 2 Ru", "bonded_on_the_clean_face": "C to 3 Ru; H to 1 Ru; O to 2 Ru", "bonds_to_the_slab_Å": {"C1–Ru(s)": [2.08, 2.08, 2.24], "H2–Ru(s)": [1.88], "O3–Ru(s)": [2.17, 2.17]}, "own_bonds_Å": {"C1–H2": 1.21, "C1–O3": 1.37}, "bader_charge_e": -0.85, "bader_charges_e": {"C1": 0.16, "H2": -0.01, "O3": -1.0}, "work_function_eV": {"the_layer_alone": 4.21, "with_it": 4.14}, "wavenumbers_cm-1": "254 261 346 367 496 587 950 1374 1940", "to_the_nearest_spectators_Å": ["H2–H(l) 2.93", "O3–H(l) 3.47"], "structure_Å": "C1 0.00 0.00 0.07; H2 -0.85 -0.46 0.79; O3 0.94 0.51 0.92; Ru(s) 0.79 -1.16 -1.47; Ru(s) -0.54 1.30 -1.47; Ru(s) -1.85 -1.00 -0.71; Ru(s) 2.78 -0.05 -0.10; Ru(s) 1.50 2.33 -0.11; H(l) -0.11 -3.26 1.22; H(l) 0.74 3.67 2.36"}, "notes": ["Some of the clean face's values are from a cell of another width."], "run_times": ["a search for a fragment's layers with the learned potential PET-MAD (198 atoms): 7,000 s on 16 vCPUs (AMD EPYC).", "anneals by molecular dynamics, and relaxations with a learned potential, and not DFT (128 atoms): 88 s on one shared H100.", "relaxations with a learned potential, and not DFT, 2 runs (128 to 131 atoms): 1 to 2 s each on one shared H100.", "rev-vdW-DF2 relaxation of a slab in our DFT code, 8 runs (128 to 131 atoms): 254 to 2,250 s each on 16 vCPUs (AMD EPYC, Intel Xeon).", "rev-vdW-DF2 single point on a slab in our DFT code, with a search for lower electronic states, 4 runs (128 to 131 atoms): 129 to 1,026 s each on 16 vCPUs (AMD EPYC, Intel Xeon).", "a search for a fragment's poses with the learned potential PET-MAD (103 atoms): 202 s on 16 vCPUs (AMD EPYC).", "a search for a fragment's poses among spectators with the learned potential PET-MAD (131 atoms): 569 s on 16 vCPUs (AMD EPYC).", "r²SCAN+rVV10 single point on a slab in our DFT code, with a search for lower electronic states, 2 runs (128 to 131 atoms): 284 to 306 s each on 16 vCPUs (AMD EPYC).", "optB88-vdW single point on a slab in our DFT code, with a search for lower electronic states, 2 runs (128 to 131 atoms): 104 to 158 s each on 16 vCPUs (AMD EPYC, Intel Xeon).", "RPBE single point on a slab in our DFT code, with a search for lower electronic states, 2 runs (128 to 131 atoms): 68 to 131 s each on 16 vCPUs (AMD EPYC, Intel Xeon).", "rev-vdW-DF2 force constants of an adsorbate by finite differences in our DFT code (131 atoms): 1,760 s on 16 vCPUs (Intel Xeon)."]}